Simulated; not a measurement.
{"formula": "La2EuSi2", "space_group": "P4/mbm", "property": "band gap", "method": {"name": "HSE06, without phonons or spin–orbit coupling", "program": "dft", "known_error": "In our tests HSE06 closed several narrow gaps, of up to 0.3 eV, and an optical one of 0.75 eV. A zero can also be false where the real crystal has a lower symmetry."}, "notes": ["The remaining notes are on the crystal's structure and ground state.", "r²SCAN puts Eu's filled 4f levels too high, which narrows the gap of a compound of divalent Eu or closes it, and its volume can be 5% too small.", "r²SCAN can choose the wrong magnetic order in a metal."], "structure": {"cell": {"a": 7.899, "c": 4.52}, "sites": [["La", "4g", 0.1773, 0.6773, 0], ["Eu", "2b", 0, 0, 0.5], ["Si", "4h", 0.392, 0.892, 0.5]], "relaxed_in": "r²SCAN", "starting_structure": "a guess, made by putting other elements into another crystal's structure, and relaxing or resizing it with learned potentials"}, "values": {"band_gap_eV": 0.0}, "ground_state": {"method": "r²SCAN", "program": "dft", "energy_above_hull_meV_per_atom": 0, "band_gap_eV": 0.0, "magnetic_order": "antiferromagnetic"}, "run_times": {"this_property": ["HSE06 single point with band energies, 2 runs (10 atoms, 54 k-points, bands at 9 k-points, spin-polarised): 60 to 91 s each on 16 vCPUs (Intel Xeon).", "PBEsol+U single point, 2 runs (10 atoms, 8 k-points, spin-polarised): 12 to 15 s each on 4 vCPUs (Intel Xeon).", "PBEsol+U search for the lowest filling of the orbitals (10 atoms, 8 k-points, spin-polarised, light settings): 31 s on 4 vCPUs (Intel Xeon).", "Together these used 44 vCPU-minutes."]}}